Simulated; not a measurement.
{"formula": "MgAlON", "space_group": "Pca2_1", "property": "surface energy and band edges", "of": {"face": "(1 1 0)", "terminations": ["AlN, with AlN at 0.17 Å beneath it as cut", "MgO, with AlN at 0.35 Å beneath it as cut"]}, "method": {"name": "r²SCAN on a slab, with HSE06 for the band edges that are marked so", "program": "dft", "known_error": "In our tests on ten faces, ionisation energies were on average 0.4 eV off in HSE06 and 0.8 in r²SCAN, and up to 1.1 and 1.7 too low (MgO), and seven faces' affinities 0.3 and 0.4 eV off on average, and up to 0.9 and 1.2; the surface energy is untested."}, "notes": ["The band edges are the crystal's own, and leave out the face's states in the gap, which either side may hold.", "The cut breaks 4.7 Al–N (1.87 Å), 4.7 Mg–O (1.99 Å), 2.3 Al–O (1.85 Å) and 2.3 Mg–N (2.03 Å) bonds per nm², for the two new faces together.", "The slab's two sides differ, so its energy and stress are their means, and any pair of numbers is in the order of the terminations.", "The slab is bare and stoichiometric. A learned potential (PET-OMat) chose its cut and starting positions, from which r²SCAN relaxed it, with its middle held. A reconstruction may have been missed.", "The remaining notes are on the crystal's structure and ground state.", "The gap in r²SCAN is typically 20 to 30% too narrow, by our tests."], "structure": {"cell": {"a": 5.525, "b": 6.355, "c": 5.062}, "sites": [["Mg", "4a", 0.0829, 0.1343, 0], ["Al", "4a", 0.0867, 0.6143, 0.0067], ["O", "4a", 0.067, 0.1382, 0.6016], ["N", "4a", 0.0975, 0.6105, 0.6374]], "relaxed_in": "r²SCAN", "starting_structure": "a calculated one from the Open Quantum Materials Database", "slab": {"atoms": 80, "thickness_A": 20.8, "surface_cell": {"a": 5.06, "b": 8.42, "gamma": 90.0}}}, "values": {"mean_surface_energy_J_per_m2": 1.99, "ionisation_energy_eV": [5.92, 5.11], "electron_affinity_eV": [2.35, 1.54], "ionisation_energy_hse06_eV": [6.47, 5.66], "electron_affinity_hse06_eV": [2.14, 1.33], "filled_surface_states_above_valence_top_eV": 0.26, "empty_surface_states_below_conduction_bottom_eV": 0.57, "mean_tensile_surface_stress_averaged_over_directions_N_per_m": -0.3, "outer_atoms_move_out_from_slab_middle_A": [{"Al": -0.22, "N": -0.03}, {"Mg": -0.1, "O": -0.06}]}, "ground_state": {"method": "r²SCAN", "program": "dft", "energy_above_hull_meV_per_atom": 85, "magnetic_order": "none"}, "notes_on_the_results": {"notes": ["Another cut of this face gives 1.93 J/m², as the mean of its two sides."]}, "run_times": {"this_property": ["The learned potential PET-OMat, first guess at the structure, which DFT may not use (16 atoms): 8 s on 4 vCPUs (Intel Xeon).", "The learned potential PET-OMat, screening and relaxations of candidate slabs, 3 runs (at most 128 atoms): from 60 s (1 face) to 7.9 min (13 faces) on 16 vCPUs, summing to 11 min.", "r²SCAN relaxation in a fixed cell (32 atoms, 12 k-points, cell with vacuum, 4 steps): 20 s on 4 vCPUs (Intel Xeon 6975P-C).", "r²SCAN relaxation in a fixed cell, 7 runs (cell with vacuum): from 15 s (48 atoms, 12 k-points, 3 steps) to 35 s (80 atoms, 8 k-points, 5 steps) on 16 vCPUs (AMD EPYC), summing to 2.5 min.", "r²SCAN single point, 8 runs: from 10 s (16 atoms, 4×4×4 k-mesh) to 37 s (48 atoms, 16 k-points, cell with vacuum) on 4 vCPUs, summing to 2.4 min.", "r²SCAN single point, 9 runs (cell with vacuum): from 8 s (48 atoms, 6 k-points) to 33 s (80 atoms, 12 k-points) on 16 vCPUs (AMD EPYC), summing to 3.1 min.", "r²SCAN single point with band energies, 4 runs (cell with vacuum): from 30 s (48 atoms, 16 k-points, bands at 29 k-points) to 84 s (80 atoms, 12 k-points, bands at 29 k-points) on 16 vCPUs (AMD EPYC), summing to 3.6 min.", "r²SCAN single point with band energies, 2 runs (16 atoms, bands at 1 k-point): 9 s (36 k-points) and 11 s (54 k-points) on 4 vCPUs (AMD EPYC).", "HSE06 single point (16 atoms, 36 k-points): 10 s on 16 vCPUs (AMD EPYC).", "HSE06 single point, 4 runs (cell with vacuum): from 29 s (32 atoms, 9 k-points) to 53 s (48 atoms, 6 k-points) on 16 vCPUs (AMD EPYC), summing to 2.7 min.", "Together these used 6.3 vCPU-hours.", "These runs were for 4 cuts of its faces together."]}}